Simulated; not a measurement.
{"material": "rock-salt CaO with 8 Be for Ca in 16 formula units, with its cations in a quasi-random order, stress-free", "wanted": "its permittivity, soft modes and gap, as a capacitor's dielectric", "series": ["rock-salt MO with 8 Be for M in 16 formula units, with its cations in a quasi-random order, stress-free: M changes", "rock-salt CaO with n times 1 Be for Ca, with its cations in a quasi-random order, stress-free: the share changes", "rock-salt CaO with 8 M for Ca in 16 formula units, with its cations in a quasi-random order, stress-free: M changes"], "method": "Plane-wave PAW DFT in VASP 6.6.1 (a patched build, r10 and r13), at 0 K and without spin, in a neutral periodic cell, Ca₈Be₈O₁₆. It has a cutoff of 600 eV, mostly the GW potentials, a correction for Pulay stress, and 16 k-points, moved a quarter of a step off Γ. Its cations' order is the one in that cell whose pair correlations are nearest to a random alloy's. The learned potential PET-MAD searched for distortions from 198 shaken starts, and PBEsol relaxed its lowest 2 minima and went on from the lowest. As each Be can leave its site in many ways, the stress-free cell at first had three searches, of which a later one replaced the first only if PBEsol put it 3 meV per formula unit lower. As the cell repeats, its added Be atoms form an endless network of sites under 4 Å apart. Each functional relaxed the atoms and the lattice itself, and went on downhill wherever a vibration at Γ was unstable, alone or with a strain, whose stiffness was taken from the learned potential. So only distortions with this cell's period were tried. PBEsol then relaxed the cell again from the lowest minimum of at least eight more searches, each four times as long as the first and from another seed. None ended in another form of this phase that was clearly lower. Lower forms may remain. Force constants are by central differences: along all 93 directions in PBEsol, and along the soft and polar ones (16 in r²SCAN+rVV10 and 14 in the LDA) in the others, with PBEsol's between the rest. Optical permittivities and Born charges are by perturbation theory, which VASP doesn't have for meta-GGAs. So each permittivity that is labelled r²SCAN+rVV10 has that functional's structure and forces, but PBEsol's optical part and Born charges on that structure. For fields of 1 MV/cm, the atoms are relaxed at fixed strain under the field's forces on their zero-field Born charges, with the symmetry that the field leaves. Gaps are on a finer mesh through Γ. A hybrid's is for the r²SCAN+rVV10 structure, as PBEsol's gap there plus the hybrid's change from it on a coarse mesh. The dielectric-dependent hybrid is PBE0 with its share of exact exchange set to 1 over PBEsol's mean optical permittivity there.", "definitions": "Permittivities are relative and at fixed strain, for one domain with classical ions at 0 K, and have no part from moving walls, hopping defects or carriers. a, b and c are the conventional axes of the ideal rock-salt structure, as this cell deforms them. Where it shears them, values along a, b and c are along the three perpendicular directions that lie nearest to them. A mean is a third of the trace. A numerical range is for every force constant being 0.1 eV/Å² stiffer or softer, and a permittivity is given as over a value where a direction that carries a dipole is too flat to resolve. The permittivity between two fields is the change in electric displacement over the change in field, each applied to the relaxed cell. An axis's soft mode is the lowest transverse vibration that gives at least a tenth of the ions' permittivity along it, or else the one that gives most. Where several give about a tenth, a slight change in the forces can change which that is. A negative frequency is an imaginary one. A polar distortion is one that allows a polarisation which the ions on their ideal sites wouldn't, and may be only a dopant's off-centring. Shifts are from the nearest ideal sites, less the anions' mean shift. Their polarisation has no part from the electrons, and includes that of the atoms that move around a dopant or vacancy, which isn't ferroelectricity. Space groups hold within 0.012 Å, and coordinations are Hoppe's effective ones. A cell's framework is the bonds of the cations on Ca's sites, up to 1.3 times each one's mean length. The cell counts as its phase while it keeps most of the ideal framework's bonds, gains few others, and keeps roughly its shape, so it may be tilted, distorted, or rebuilt around a dopant.", "known_errors": ["Against measurements, where the first method is judged by marks that were set beforehand. In these checks alone, a cell with any polar distortion counts as having a 1/ε of 0, since none of the measured crystals is ferroelectric.", "1/ε of rock-salt oxides at room temperature, in r²SCAN+rVV10, PBEsol and the LDA: 4 values are off by a mean 20%, 32% and 29%, or with signs −18%, −32% and −27% (mark 20%). That passes.", "1/ε between undoped oxides or their axes, in r²SCAN+rVV10, PBEsol and the LDA: 20 changes are off by 23%, 24% and 26% of their mean size (mark 50%); the sign is right in 20, 20 and 20 of 20 (mark 80%). That passes. Scored again afterwards, with each polar cell's own permittivity: 20 changes are off by 24%, 26% and 26% of their mean size; the sign is right in 20, 19 and 20 of 20.", "1/ε with doping or alloying, in rutile, perovskites and MgO, where Al in rutile has only a sign, in r²SCAN+rVV10, PBEsol and the LDA: 7 changes are off by 132%, 122% and 136% of their mean size (mark 50%); the sign is right in 8, 5 and 7 of 10 (mark 80%). That misses. Scored again afterwards, with each polar cell's own permittivity: 7 changes are off by 62%, 72% and 63% of their mean size; the sign is right in 8, 6 and 7 of 10.", "The permittivity in a field has no check against measurements for such oxides.", "Undoped oxides' soft modes at room temperature, in r²SCAN+rVV10, PBEsol and the LDA: 11 values are off by a mean 17%, 27% and 15%, or with signs −14%, −27% and −9% (mark 15%). That misses.", "Undoped oxides' lattice constants at room temperature, in r²SCAN+rVV10, PBEsol and the LDA: 12 values are off by a mean 0.2%, 0.3% and 1.2%, or with signs −0.2%, −0.3% and −1.2% (mark 0.5%). That passes.", "Undoped oxides' optical permittivity, which for the first method is PBEsol's on its structure, in r²SCAN+rVV10, PBEsol and the LDA: 7 values are off by a mean 15%, 16% and 15%, or with signs 15%, 16% and 15% (mark 10%). That misses.", "Undoped oxides' gaps, mostly optical ones, in HSE06, the dielectric-dependent hybrid, r²SCAN+rVV10, PBEsol and the LDA: 18 values are off by a mean 8%, 6%, 29%, 42% and 40%, or with signs −2.6%, 3.0%, −29%, −42% and −40% (mark 10%); 11 changes are off by 38%, 20%, 38%, 48% and 43% of their mean size (mark 50%); the sign is right in 10, 11, 10, 9 and 10 of 11 (mark 80%). That passes.", "A finer k-mesh moved a soft mode's force constant by up to 0.1 eV/Å² in rutile, anatase and SrTiO₃, which is about 3% of a permittivity of 100, and 30% of one of 1,000. Equivalent axes can differ by as much. Four cases were repeated whole on finer meshes, which moved their gaps by under 1%.", "In the first 63 repeats in Quantum ESPRESSO, with other potentials, PBEsol's 1/ε differed by a median 3%. Soft crystals differed more: KTaO₃'s permittivity was about 330 here and 2,500 there, and BaO's 109 and 75.", "A doped cell is one arrangement, and not an average over them. So the arrangement, and the cell's shape, can decide the sign of a change, and of a trend with the share.", "The learned potential slightly favours polar forms. Of the first 135 cells that were searched again from another seed, two ended lower, by 1 and 4 meV per formula unit. "], "doubts": ["Some of these results are doubtful; see the notes after them."], "static_permittivity_along_a_b_c": {"r²SCAN+rVV10": [11.4, 8.75, 10.1], "PBEsol": [12.5, 9.23, 10.4], "LDA": [11.7, 8.81, 9.71]}, "mean_static_permittivity": {"r²SCAN+rVV10": 10.1, "PBEsol": 10.7, "LDA": 10.1}, "principal_static_permittivities": {"r²SCAN+rVV10": [8.46, 10.2, 11.6], "PBEsol": [8.79, 10.6, 12.7], "LDA": [8.49, 9.77, 11.9]}, "optical_permittivity_along_a_b_c": {"PBEsol on the r²SCAN+rVV10 structure": [3.32, 3.28, 3.32], "PBEsol": [3.31, 3.27, 3.3], "LDA": [3.34, 3.3, 3.35]}, "along a (the most polarisable axis in PBEsol)": {"static_permittivity's_numerical_range": {"r²SCAN+rVV10": [11.2, 11.7], "PBEsol": [12.1, 12.8], "LDA": [11.5, 12.0]}, "permittivity_between_fields_of_±1_MV_per_cm": {"r²SCAN+rVV10": 11.4, "PBEsol": 12.5, "LDA": 11.7}, "polarisation_gained_in_each_field_uC_per_cm2": {"r²SCAN+rVV10": [0.92, 0.92], "PBEsol": [1.02, 1.02], "LDA": [0.95, 0.95]}, "energy_stored_in_each_field_J_per_cm3": {"r²SCAN+rVV10": [0.46, 0.46], "PBEsol": [0.51, 0.51], "LDA": [0.47, 0.47]}}, "soft_mode_along_a_b_c_per_cm": {"r²SCAN+rVV10": [275, 122, 122], "PBEsol": [119, 112, 112], "LDA": [124, 124, 267]}, "its_share_of_the_ions'_permittivity": {"r²SCAN+rVV10": [0.06, 0.1, 0.1], "PBEsol": [0.09, 0.11, 0.16], "LDA": [0.09, 0.11, 0.15]}, "the_cell's_lowest_and_highest_optical_vibration_per_cm": {"PBEsol": [80, 1090]}, "gap_eV": {"r²SCAN+rVV10": 4.25, "PBEsol": 3.78, "LDA": 3.86, "HSE06": 5.38, "dielectric-dependent hybrid": 6.58}, "dielectric-dependent_hybrid's_share_of_exact_exchange": 0.302, "space_group": {"r²SCAN+rVV10": "P1, whose arrangement is itself polar", "PBEsol": "P1, whose arrangement is itself polar", "LDA": "P1, whose arrangement is itself polar"}, "a_b_c_A": {"r²SCAN+rVV10": [4.703, 4.447, 4.512], "PBEsol": [4.707, 4.448, 4.523], "LDA": [4.651, 4.394, 4.449]}, "angles_deg": {"r²SCAN+rVV10": [89.0, 92.8, 89.9], "PBEsol": [89.3, 92.8, 89.9], "LDA": [89.1, 92.7, 90.0]}, "volume_per_formula_unit_A3": {"r²SCAN+rVV10": 23.56, "PBEsol": 23.64, "LDA": 22.7}, "mean_polar_shift_of_Ca_along_a_b_c_A": {"r²SCAN+rVV10": [0.189, -0.15, 0.082], "PBEsol": [0.183, -0.144, 0.074], "LDA": [0.178, -0.147, 0.082]}, "polarisation_of_the_ions'_shifts_by_formal_charges_uC_per_cm2": {"r²SCAN+rVV10": 46.2, "PBEsol": 45.8, "LDA": 46.6}, "what_explains_them_in_r²SCAN+rVV10": {"by_element": {"Be": {"mean_bond_A": 1.588, "shortest_bond_A": 1.493, "coordination": 3.2, "largest_shift_A": 1.49, "mean_PBEsol_born_charge_along_a_b_c_e": [1.84, 1.6, 1.58]}, "Ca": {"mean_bond_A": 2.337, "shortest_bond_A": 2.147, "coordination": 5.3, "largest_shift_A": 1.1, "mean_PBEsol_born_charge_along_a_b_c_e": [2.35, 2.29, 2.31]}, "O": {"largest_shift_A": 1.25, "mean_PBEsol_born_charge_along_a_b_c_e": [-2.09, -1.95, -1.94]}}, "framework's_bonds": {"ideal": 96, "lost": 23, "new": 3}, "valence_edge": {"over_the_mean_potential_at_the_oxygen_cores_eV": 121.54, "elements'_shares": {"O": 0.94, "Ca": 0.06}}, "conduction_edge": {"over_the_mean_potential_at_the_oxygen_cores_eV": 125.79, "elements'_shares": {"Ca": 0.6, "O": 0.32, "Be": 0.08}}}, "changes": {"from": "rock-salt CaO, stress-free", "1000 over the mean static permittivity": {"r²SCAN+rVV10": 28.6, "PBEsol": 29.8, "LDA": 32.2, "methods_agree_on_the_sign": "yes"}, "the permittivity between fields of ±1 MV/cm along the most polarisable axis": {"r²SCAN+rVV10": -2.8, "PBEsol": -3.2, "LDA": -3.2, "methods_agree_on_the_sign": "yes"}, "the gap, in eV": {"r²SCAN+rVV10": 0.09, "PBEsol": 0.24, "LDA": 0.42, "HSE06": 0.04, "dielectric-dependent hybrid": 0.41, "methods_agree_on_the_sign": "yes"}}, "r²SCAN+rVV10_structure": {"cell_A": [[4.594, 4.488, 4.438], [4.817, 4.41, -4.582], [-4.588, 4.404, -4.36]], "fractional_positions": {"Be": "0.1612 0.1381 0.7357; 0.8450 0.1786 0.8631; 0.0143 0.9075 0.8082; 0.9816 0.5458 0.4517; 0.0861 0.6268 0.1648; 0.7340 0.5306 0.6374; 0.5841 0.3544 0.0438; 0.7743 0.5568 0.9897", "Ca": "0.0362 0.1909 0.2988; 0.2453 0.2977 0.0199; 0.4241 0.2942 0.6664; 0.3239 0.7263 0.6053; 0.6357 0.9261 0.5269; 0.7281 0.9442 0.1462; 0.7513 0.2978 0.4537; 0.4235 0.7665 0.1860", "O": "0.0846 0.9874 0.6515; 0.9585 0.2804 0.7881; 0.0158 0.4803 0.1105; 0.3917 0.0419 0.9225; 0.3201 0.9873 0.3248; 0.5354 0.5033 0.5158; 0.0636 0.6714 0.3443; 0.3647 0.4568 0.8418; 0.1024 0.3178 0.5315; 0.5994 0.1792 0.2514; 0.7748 0.0554 0.7450; 0.6692 0.6555 0.7558; 0.1455 0.7426 0.0251; 0.6725 0.4959 0.1223; 0.7763 0.1992 0.0183; 0.7770 0.6632 0.4539"}}, "notes_on_the_results": {"doubts": ["From some starts the learned potential relaxed the rock-salt cell into another structure, which it put about 92 meV per formula unit lower, so that cell is probably only metastable.", "The rock-salt cell is partly rebuilt, since its framework has 3 bonds that the ideal phase lacks."]}, "run_times": ["a search with the learned potential PET-MAD, 5 runs (8 to 32 atoms): 34 to 287 s each on 16 vCPUs (AMD EPYC).", "a search with the learned potential PET-MAD, 17 runs (32 atoms): 221 to 362 s each on 32 vCPUs (AMD EPYC, Intel Xeon).", "PBEsol relaxation in VASP, 21 runs (32 atoms): 47 to 1,634 s each on 32 vCPUs (AMD EPYC, Intel Xeon).", "PBEsol forces on displaced atoms in VASP, 14 runs (32 atoms): 603 to 1,117 s each on 32 vCPUs (AMD EPYC, Intel Xeon).", "r²SCAN+rVV10 relaxation in VASP, 2 runs (32 atoms): 350 to 868 s each on 32 vCPUs (AMD EPYC).", "PBEsol permittivity and Born charges by perturbation theory in VASP, 2 runs (32 atoms): 516 to 646 s each on 32 vCPUs (Intel Xeon).", "r²SCAN+rVV10 forces on displaced atoms in VASP, 10 runs (32 atoms): 398 to 775 s each on 32 vCPUs (AMD EPYC, Intel Xeon).", "r²SCAN+rVV10 relaxation under constant forces in VASP, 2 runs (32 atoms): 585 to 975 s each on 32 vCPUs (Intel Xeon).", "PBEsol relaxation under constant forces in VASP, 2 runs (32 atoms): 125 to 149 s each on 32 vCPUs (AMD EPYC, Intel Xeon).", "LDA relaxation in VASP, 2 runs (32 atoms): 79 to 161 s each on 32 vCPUs (AMD EPYC).", "LDA forces on displaced atoms in VASP, 4 runs (32 atoms): 99 to 661 s each on 32 vCPUs (AMD EPYC, Intel Xeon).", "LDA permittivity and Born charges by perturbation theory in VASP (32 atoms): 408 s on 32 vCPUs (AMD EPYC).", "LDA relaxation under constant forces in VASP, 2 runs (32 atoms): 120 to 156 s each on 32 vCPUs (AMD EPYC, Intel Xeon).", "r²SCAN+rVV10 levels on a fine mesh in VASP (32 atoms): 239 s on 32 vCPUs (AMD EPYC).", "PBEsol levels on a fine mesh in VASP, 3 runs (32 atoms): 211 to 258 s each on 32 vCPUs (AMD EPYC, Intel Xeon).", "LDA levels on a fine mesh in VASP (32 atoms): 134 s on 32 vCPUs (AMD EPYC).", "HSE06 single point in VASP, 4 runs (8 to 32 atoms): 30 to 980 s each on 32 vCPUs (AMD EPYC, Intel Xeon).", "dielectric-dependent hybrid single point in VASP (32 atoms): 1,009 s on 32 vCPUs (AMD EPYC).", "a relaxation with the learned potential PET-MAD, 2 runs (32 atoms): 45 to 60 s each on 8 vCPUs (AMD EPYC, Intel Xeon).", "PBEsol relaxation in VASP, 4 runs (8 to 16 atoms): 9 to 160 s each on 16 vCPUs (AMD EPYC).", "PBEsol forces on displaced atoms in VASP (16 atoms): 248 s on 16 vCPUs (AMD EPYC).", "r²SCAN+rVV10 relaxation in VASP, 2 runs (8 to 16 atoms): 57 to 951 s each on 16 vCPUs (AMD EPYC, Intel Xeon).", "PBEsol permittivity and Born charges by perturbation theory in VASP (16 atoms): 528 s on 16 vCPUs (AMD EPYC).", "r²SCAN+rVV10 forces on displaced atoms in VASP (16 atoms): 694 s on 16 vCPUs (AMD EPYC).", "LDA relaxation in VASP, 2 runs (8 to 16 atoms): 5 to 184 s each on 16 vCPUs (AMD EPYC, Intel Xeon).", "LDA forces on displaced atoms in VASP (16 atoms): 131 s on 16 vCPUs (AMD EPYC).", "PBEsol levels on a fine mesh in VASP, 2 runs (8 to 16 atoms): 25 to 185 s each on 16 vCPUs (AMD EPYC)."]}